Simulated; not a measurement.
{"formula": "C10H10Cl2N2O4", "space_group": "P2_1/c", "property": "orbital make-up of the electronic states", "method": {"name": "r²SCAN+rVV10, with Löwdin's projections of the states", "program": "our DFT code", "known_error": "In our tests on 61 crystals, our DFT code and VASP agreed within 0.05 eV on a centre and 1 point on a share nine times in ten, but another choice of orbitals often changes a share by 10 to 60% of itself, and typically moves a centre by 0.1 eV, or by 0.3 for an early metal's d and 0.7 for a metal's p."}, "notes": ["Our DFT code projects the states on free atoms' orbitals, made orthogonal by Löwdin's method, and our own script averages over energy, so counts and shares are approximate.", "A shell's centre is the mean energy of the middle 80% of its filled states, over all its element's atoms, and its marks are the means around their 10% and 90% points. Its count includes its share of the bonds, so a formally empty shell has one too.", "Energies are from the valence-band top, and states are counted down to −12 eV. A shell may have gaps between its marks, so its centre is a mean and needn't be a level. Weight in a distant band can pull a mark far out, and the centre too.", "The shares of the highest filled and the lowest empty state are means over any states that are degenerate with them. Those within 0.3 eV can differ, since a flatter band nearby can outweigh that state.", "The rest of the states lies in shells that aren't named, such as most elements' outer s, or in no orbital, as between the atoms.", "The remaining notes are on the crystal's structure and ground state.", "In a crystal of molecules, the gap in r²SCAN+rVV10 was typically 35 to 45% narrower than by G₀W₀ in our tests."], "caution": "Some of these results are doubtful; see the notes after them.", "values": {"filled_shells": {"C 2p": {"electrons_per_atom": 2.5, "centre_eV": -6.07, "lower_mark_eV": -9.9, "upper_mark_eV": -1.6}, "H 1s": {"electrons_per_atom": 0.6, "centre_eV": -6.95, "lower_mark_eV": -10.4, "upper_mark_eV": -3.3}, "O 2p": {"electrons_per_atom": 4.7, "centre_eV": -4.55, "lower_mark_eV": -9.0, "upper_mark_eV": -1.6}, "N 2p": {"electrons_per_atom": 3.7, "centre_eV": -6.13, "lower_mark_eV": -10.7, "upper_mark_eV": -1.5}, "Cl 3p": {"electrons_per_atom": 5.1, "centre_eV": -3.9, "lower_mark_eV": -7.1, "upper_mark_eV": -2.1}}, "shares_within_0.3_eV_of_the_valence_band_top_percent": {"C 2p": 59, "O 2p": 29, "Cl 3p": 10, "the rest": 2}, "shares_within_0.3_eV_of_the_conduction_band_bottom_percent": {"C 2p": 85, "Cl 3p": 4, "H 1s": 1, "the rest": 9}, "shares_of_the_highest_filled_state_percent": {"C 2p": 57, "O 2p": 26, "Cl 3p": 15, "the rest": 2}, "shares_of_the_lowest_empty_state_percent": {"C 2p": 85, "Cl 3p": 4, "H 1s": 1, "O 2p": 1, "the rest": 10}}, "structure": {"cell": {"a": 8.805, "b": 5.084, "c": 12.632, "beta": 112.86}, "sites": [["C", "4e", 0.0237, 0.197, 0.434], ["C", "4e", 0.1185, 0.5465, 0.109], ["C", "4e", 0.144, 0.1564, 0.5438], ["C", "4e", 0.3727, 0.5995, 0.8951], ["C", "4e", 0.4694, 0.1439, 0.3953], ["H", "4e", 0.2104, 0.5828, 0.194], ["H", "4e", 0.242, 0.5466, 0.8584], ["H", "4e", 0.3362, 0.203, 0.1681], ["H", "4e", 0.3478, 0.6177, 0.5117], ["H", "4e", 0.3946, 0.7381, 0.8361], ["O", "4e", 0.2784, 0.187, 0.0829], ["O", "4e", 0.4403, 0.2333, 0.8043], ["N", "4e", 0.4141, 0.722, 0.0063], ["Cl", "4e", 0.0536, 0.0562, 0.8494]], "relaxed_in": "r²SCAN+rVV10", "starting_structure": "a measured one from the Crystallography Open Database"}, "ground_state": {"method": "r²SCAN+rVV10", "program": "our DFT code", "energy_above_hull_meV_per_atom": 241, "magnetic_order": "none"}, "notes_on_the_results": {"notes": ["What a shell has below the lowest energy that is counted, as in the 2s bands of N, O and F, is left out, so its count can be short. That limit may run through a band here, so the marks and centres of H 1s and N 2p may depend on it."]}, "run_times": {"this_property": ["Our DFT code, r²SCAN+rVV10 single point with density of states (56 atoms, 45 k-points, 385-point k-mesh for the density of states): 1.8 min on 16 vCPUs (AMD EPYC)."]}}